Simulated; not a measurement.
{"formula": "SbSeI", "space_group": "Pnma", "property": "the optical frequencies, with the atoms that move in each", "method": {"name": "lattice dynamics at Γ, starting from the crystal as relaxed in B3LYP", "program": "our DFT code", "run_in": "B3LYP", "as_run": ["Our DFT code calculated the vibrations at Γ by perturbation theory in B3LYP, for the relaxed crystal. The force constants come from a coarser k-mesh than usual, and are corrected by the change that r²SCAN shows between the two."], "in_general": "The harmonic frequencies at the zone centre of the primitive cell are calculated in the ground state's own method and magnetic order, for a metal or an insulator. They leave out the longitudinal shift, anharmonicity and the rest of the zone, so they can't show that a crystal is stable. Against 15 or more crystals' measurements, r²SCAN's and HSE06's highest frequency was typically 2 or 3% off, more if soft. Our DFT code gives the force constants, or VASP the forces on displaced atoms, from which our own scripts take them. The scripts impose the crystal's symmetry and the acoustic sum rule, and find the modes.", "caveats": ["An imaginary frequency means that in B3LYP the crystal would distort along that vibration."]}, "notes": ["Our DFT code calculated the vibrations at Γ by perturbation theory in B3LYP, for the relaxed crystal. The force constants come from a coarser k-mesh than usual, and are corrected by the change that r²SCAN shows between the two."], "caution": "Some of these results are doubtful; see the notes after them.", "structure": {"cell": {"a": 10.061, "b": 4.284, "c": 12.349}, "sites": [["Sb", "4c", 0.0657, 0.25, 0.1251], ["Se", "4c", 0.345, 0.25, 0.4863], ["I", "4c", 0.0603, 0.25, 0.7179]], "relaxed_in": "B3LYP", "starting_structure": "a measured one from the Crystallography Open Database"}, "values": {"lowest_optical_vibration_at_Γ_in_cm⁻¹": -49, "highest_vibration_at_Γ_without_the_longitudinal_shift_in_cm⁻¹": 227}, "notes_on_the_results": {"notes": ["Optical vibrations at Γ in cm⁻¹, each with the element that has the largest share of its kinetic energy: 49i (60% Sb), 42i (63% Sb), 42i (82% Sb), 33i (86% Sb), 8i (42% I), 14 (79% I), 15 (45% I), 17 (43% Sb), 19 (74% I), 44 (71% I), 44 (57% I), 52 (64% I), 53 (59% I), 56 (81% I), 56 (78% I), 86 (47% Sb), 91 (49% Sb), 104 (58% I), 106 (58% I), 106 (71% Se), 106 (72% Se), 117 (90% Se), 117 (91% Se), 119 (48% Se), 121 (57% Se), 153 (52% Sb), 164 (61% Sb), 167 (53% Se), 170 (49% Se), 212 (67% Se), 213 (67% Se), 223 (58% Se), 227 (58% Se). In a polar crystal these are the transverse frequencies.", "An imaginary frequency means that in B3LYP the crystal would distort along that vibration. Moving the atoms along the vibration at 49i cm⁻¹ would lower the space group to Pna2_1.", "With an imaginary vibration, no element's frequency in step with its copies is given, nor the root mean square of all."], "on_the_method": {"caveats": ["Its layers, chains or molecules are all but unbound in this functional, so its volume probably depends on where the relaxation stopped."]}}, "run_times": {"this_calculation": ["Our DFT code, B3LYP DFPT Γ-point phonons with their ground state (12 atoms, 8 k-points): 16 min on 32 vCPUs (AMD EPYC).", "Our DFT code, r²SCAN DFPT Γ-point phonons with their ground state, 2 runs (12 atoms): 59 s (8 k-points) and 3.1 min (32 k-points) on 16 vCPUs (AMD EPYC).", "Together these used 9.6 vCPU-hours."]}}